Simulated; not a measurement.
{"formula": "W2CuAl5", "space_group": "P4/mmm", "property": "relaxed structure and formation energy", "method": {"name": "r²SCAN", "program": "our DFT code", "known_error": "On alloys and other crystals with few anions or none in our tests, it missed measured formation enthalpies by 0.05 eV per atom and volumes by 1.5% on average. Its competing phases and elements may have used any of our builds. Put on one zero, their energies agreed within 0.13 meV per atom in nine of ten, but about one magnetic run in fifty ended in another state."}, "notes": ["A learned potential took the relaxation's first steps, and DFT finished it. No distortion of lower symmetry was looked for, except any that an order of spins or orbitals brings, so the crystal may be unstable against one.", "The values with spin–orbit coupling rest on a further run, with no atom moved. All the others leave it out. In our tests on six compounds, our DFT code and VASP differed by 0.01 eV per atom on average in the coupling's effect on the formation energy.", "The hull is built from a list of measured and predicted phases of these elements, in the same method. Most of those were relaxed by a learned potential and then loosely by DFT, which in a few left the potential's cell as it was.", "In our tests the cohesive energies of 22 transition metals missed by 0.4 eV per atom on average, and a compound carries its elements' errors in proportion.", "The states at the Fermi level are averaged over about 0.1 eV.", "A label such as W1 counts that element's sites, in the structure's order.", "The formation energy is relative to bcc W, fcc Cu and fcc Al.", "Our list of phases has no other structure of this formula, so none was compared.", "The relaxed crystal is itself among the listed phases, one from the Materials Project."], "values": {"formation_energy_eV_per_atom": -0.169, "energy_above_hull_meV_per_atom": 30, "cohesive_energy_eV_per_atom": 4.89, "band_gap_eV": 0.0, "states_at_fermi_level_per_eV_per_atom": 0.09, "unenhanced_sommerfeld_coefficient_mJ_per_K2_per_mol_of_atoms": 0.22, "density_g_per_cm3": 8.12, "volume_Å3_per_atom": 14.47, "magnetic_order": "none", "formation_energy_with_spin_orbit_eV_per_atom": -0.153, "band_gap_with_spin_orbit_eV": 0.0, "states_at_fermi_level_with_spin_orbit_per_eV_per_atom": 0.09, "dimensions_of_bonding": 3, "is_polar": false, "nearest_neighbours_Å": {"Al–Al": 2.66, "W–Al": 2.66, "W–Cu": 2.66}, "neighbours": {"W1": "12 Al (4 at 2.66 and 8 at 2.85 Å) [cuboctahedron]", "W2": "4 Cu at 2.66 Å and 8 Al at 2.71 Å [cuboctahedron]", "Cu": "4 W at 2.66 Å and 8 Al at 2.71 Å [cuboctahedron]", "Al1": "4 W at 2.66 Å and 8 Al at 2.85 Å [cuboctahedron]", "Al2": "6 Al (4 at 2.66 and 2 at 2.85 Å), 4 W (2 at 2.71 and 2 at 2.85 Å) and 2 Cu at 2.71 Å [cuboctahedron]"}, "shortest_distances_of_other_pairs_Å": {"W–W": 3.76, "Cu–Cu": 3.76}, "lowest_mixture_of_other_formulas": [{"formula": "W3Al8", "space_group": "C2/m", "share_of_atoms": 0.764, "formation_energy_eV_per_atom": -0.2, "structure_is_by_analogy": true}, {"formula": "Cu9Al4", "space_group": "P-43m", "share_of_atoms": 0.181, "formation_energy_eV_per_atom": -0.23, "structure_is_from": "the Materials Project"}, {"formula": "W3Al", "space_group": "Pm-3n", "share_of_atoms": 0.056, "formation_energy_eV_per_atom": -0.082, "structure_is_by_analogy": true}], "energy_above_that_mixture_meV_per_atom": 30}, "structure": {"cell": {"a": 3.761, "c": 8.186}, "sites": [["W", "1a", 0, 0, 0], ["W", "1d", 0.5, 0.5, 0.5], ["Cu", "1b", 0, 0, 0.5], ["Al", "1c", 0.5, 0.5, 0], ["Al", "4i", 0, 0.5, 0.2611]], "relaxed_in": "r²SCAN", "before_relaxation": {"source": "a calculated one from the Materials Project", "space_group": "P4/mmm", "cell": {"a": 3.782, "c": 8.258}, "sites": [["W", "1a", 0, 0, 0], ["W", "1d", 0.5, 0.5, 0.5], ["Cu", "1b", 0, 0, 0.5], ["Al", "1c", 0.5, 0.5, 0], ["Al", "4i", 0, 0.5, 0.2611]]}}, "notes_on_the_results": {"notes": ["No lower state came from starting with parallel spins.", "Its electrons could fill whole bands, but these overlap the next by at least 1.16 eV."]}, "run_times": {"relaxation_and_ground_state": ["The learned potential PET-MAD, first guess at the structure, which DFT may not use (8 atoms): 12 s on 4 vCPUs (AMD EPYC).", "Our DFT code, r²SCAN single point, 5 runs (8 atoms): from 5 s (294 k-points, light settings) to 11 s (294 k-points, spin-polarised, light settings) on 4 vCPUs, summing to 37 s.", "Our DFT code, r²SCAN relaxation (8 atoms, 294 k-points, 5 steps): 9 s on 4 vCPUs (Intel Xeon 6975P-C).", "Our DFT code, r²SCAN single point with band energies (8 atoms, 384 k-points, bands at 198 k-points): 12 s on 4 vCPUs (Intel Xeon 6975P-C).", "Our DFT code, r²SCAN single point with density of states (8 atoms, 216 k-points, 1,728-point k-mesh for the density of states): 8 s on 4 vCPUs (AMD EPYC 9R45).", "Our DFT code, r²SCAN+SOC single point with density of states (8 atoms, 216 k-points, 1,728-point k-mesh for the density of states): 40 s on 4 vCPUs (Intel Xeon 6975P-C).", "Together these used 7.9 vCPU-minutes."]}}